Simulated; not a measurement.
{"formula": "VNi2Ir2", "space_group": "C2/m", "property": "Mössbauer parameters", "of": {"nucleus": "193Ir"}, "method": {"name": "r²SCAN", "program": "dft", "known_error": "These runs use the DFT code's usual PAW data, as the ground state did."}, "notes": ["The hyperfine field rests on the calculated magnetic order, leaves out its orbital and dipolar parts, which can be as large, and isn't given as a value. It has hardly been tested at this nucleus, and may be several times off.", "Spin–orbit coupling is left out, which can move the gradients at and beside Ir. In our tests it moved some heavy elements' by next to nothing, and Bi's in Bi₂Se₃ by over half.", "The gradients are those of the magnetic state, whose order, uneven filling of the orbitals or slight distortion can give a site a gradient or an asymmetry that the structure's symmetry forbids."], "caution": "The crystal's structure or ground state is in some doubt; see the notes after the results.", "structure": {"cell": {"a": 8.147, "b": 3.688, "c": 5.74, "beta": 133.55}, "sites": [["V", "2a", 0, 0, 0], ["Ni", "4i", 0.1982, 0, 0.591], ["Ir", "4i", 0.4047, 0, 0.2046]], "relaxed_in": "r²SCAN", "starting_structure": "a calculated one from the Alexandria database"}, "values": {"sites": {"Ir": {"isomer_shift_mm_per_s": 1.09, "quadrupole_splitting_mm_per_s": -0.99, "Vzz_1e21_V_per_m2": -6.16, "asymmetry": 0.5, "Vzz_axis": "at 22° to its shortest bond (to Ni)", "contact_hyperfine_field_T": null}}}, "ground_state": {"method": "r²SCAN", "program": "dft", "energy_above_hull_meV_per_atom": 98, "magnetic_order": "ferromagnetic", "kind_of_order_is_decided_in_this_method": false}, "notes_on_the_results": {"notes": ["The parameters are for atoms at rest. Velocities are for the γ ray of 73 keV. The splitting has the sign of eQVzz, for the ground level's tabulated quadrupole moment Q of +751 mb (Stone, IAEA, INDC(NDS)-0833, 2021).", "At Ir the calculation gives a contact hyperfine field of −0.3 T, counted as positive along the crystal's net spin moment.", "By Löwdin's projections in the DFT code, Ir's d orbitals hold 7.95 electrons, and dxy + dx²−y² − (dxz + dyz)/2 − dz² is −0.03, with z along the axis of Vzz. These counts move charge from anions to cations, so they compare only between sites with like neighbours, and to about 0.03 electron. A positive imbalance makes Vzz more positive, but uneven p orbitals, which aren't counted, often outweigh it.", "The isomer shift is against Ir metal, from the density at the nucleus by a straight line that is fitted to the measured shifts of 7 sites. So few sites make the known error itself unsure, and five of them are complex ions, which we calculated in salts of our own choice.", "The remaining notes are on the crystal's structure and ground state.", "The magnetic order is undecided, since the lowest states are too close to rank with confidence. DFT often gives a metal weak moments that the real one lacks, so this one's may not be real.", "Spin–orbit coupling takes the ground state's largest spin moment from 0.33 to 0.19 μB."]}, "run_times": {"this_property": ["r²SCAN single point with electric field gradients (5 atoms, 6,600 k-points, spin-polarised): 1.8 min on 16 vCPUs (Intel Xeon).", "r²SCAN single point with electric field gradients on a coarser k-mesh as a check (5 atoms, 3,072 k-points, spin-polarised): 83 s on 16 vCPUs (Intel Xeon).", "r²SCAN single point (5 atoms, 1,440 k-points, spin-polarised): 66 s on 16 vCPUs (Intel Xeon).", "Together these used 68 vCPU-minutes."]}}